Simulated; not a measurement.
{"formula": "Y3Ni7Zn2", "space_group": "R-3m", "property": "electric field gradients and quadrupole couplings", "method": {"name": "r²SCAN", "program": "our DFT code", "known_error": "In our tests on 74 crystals, 83 quadrupole couplings of various elements lay typically 10% from the measured ones, and within 25% four times in five, though small ones can be far off."}, "notes": ["The gradients are for atoms at rest. Vzz is the tensor's principal value of largest size. A coupling is the size of eQVzz/h, for the isotope's tabulated quadrupole moment Q (Stone, IAEA, INDC(NDS)-0833, 2021). A site's number counts its element's sites in the structure's order."], "caution": "Some of these results are doubtful; see the notes after them.", "structure": {"cell": {"a": 5.07, "c": 23.75}, "sites": [["Y", "3a", 0, 0, 0], ["Y", "6c", 0, 0, 0.1397], ["Ni", "3b", 0, 0, 0.5], ["Ni", "18h", 0.1659, 0.8341, 0.4162], ["Zn", "6c", 0, 0, 0.3329]], "relaxed_in": "r²SCAN", "starting_structure": "a calculated one from the Alexandria database"}, "values": {"sites": {"Y1": {"Vzz_1e21_V_per_m2": 5.76, "asymmetry": 0.0}, "Y2": {"Vzz_1e21_V_per_m2": 0.24, "asymmetry": 0.0}, "Ni1": {"Vzz_1e21_V_per_m2": -2.06, "asymmetry": 0.0, "isotope": "61Ni", "quadrupole_coupling_size_MHz": 8.09, "highest_NQR_line_MHz": 4.04}, "Ni2": {"Vzz_1e21_V_per_m2": -3.53, "asymmetry": 0.18, "isotope": "61Ni", "quadrupole_coupling_size_MHz": 13.8, "highest_NQR_line_MHz": 6.95}, "Zn": {"Vzz_1e21_V_per_m2": -5.7, "asymmetry": 0.0, "Vzz_axis": "along c", "isotope": "67Zn", "quadrupole_coupling_size_MHz": 16.8, "highest_NQR_line_MHz": 5.05}}}, "ground_state": {"method": "r²SCAN", "program": "our DFT code", "energy_above_hull_meV_per_atom": 6, "magnetic_order": "none"}, "notes_on_the_results": {"notes": ["The gradient at Ni1 and Ni2 is less sure than the known error says. In our repeats of gradients over 0.3 × 10²¹ V/m² that passed our other checks, our DFT code's and VASP's sizes differed by over a quarter at 17 of 48 sites of Ni and 12 of 44 of Ir, against 4% of all others.", "At Y1, Y2, Ni1 and Ni2, a coarser mesh of k-points may change the gradient by up to a quarter, or by 0.04 × 10²¹ V/m² where it is small."]}, "run_times": {"this_property": ["Our DFT code, r²SCAN single point with electric field gradients (12 atoms, 1,323 k-points): 14 s on 16 vCPUs (AMD EPYC).", "Our DFT code, r²SCAN single point with electric field gradients (12 atoms, 500 k-points): 30 s on 4 vCPUs (AMD EPYC).", "Together these used 5.7 vCPU-minutes."]}}